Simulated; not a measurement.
{"formula": "K2NdP5O15", "space_group": "Cc", "property": "infrared spectrum", "method": {"name": "r²SCAN, from the harmonic vibrations at Γ and the Born charges", "program": "our DFT code", "known_error": "In our tests of r²SCAN on 200 measured infrared and Raman lines of 41 crystals, half of the frequencies were within 1.6% and nine in ten within 7%, soft ones worst, but no intensity was compared with a measurement; none of those tests used our PAW files with 4f in the core."}, "notes": ["By symmetry, the optical modes are 67A′ + 68A″, seen in both Raman and infrared spectra.", "Only a few kinds of bond are examined in naming a mode's motion, so it may also stretch others.", "The lines are at their harmonic, transverse frequencies. Stability away from Γ wasn't calculated. Intensities are areas, averaged over directions and for a mole of the formula as it's written. A relative one has the largest as 100. Brackets give the direction of the field that is absorbed. Only the main shares of the kinetic energy are given.", "The remaining notes are on the crystal's structure and ground state.", "Nd is calculated as trivalent, with its 4f electrons held in the core, so their moment and levels are left out. Its PAW file is pslibrary's, regenerated with an added f projector that was set by agreement with VASP.", "The gap in r²SCAN is usually too narrow, but the 4f levels that are left out, above all Pr's and Tb's, can really lie inside a wide gap, and make the real one narrower still."], "structure": {"cell": {"a": 8.426, "b": 11.569, "c": 13.31, "beta": 90.7}, "sites": [["K", "4a", 0, 0.1167, 0], ["K", "4a", 0.1748, 0.1946, 0.3039], ["Nd", "4a", 0.1808, 0.4062, 0.8073], ["P", "4a", 0.0149, 0.1056, 0.7319], ["P", "4a", 0.1051, 0.391, 0.5283], ["P", "4a", 0.3604, 0.1269, 0.7154], ["P", "4a", 0.3673, 0.0764, 0.4989], ["P", "4a", 0.3738, 0.3035, 0.0487], ["O", "4a", 0.0168, 0.2276, 0.7676], ["O", "4a", 0.0333, 0.2645, 0.5205], ["O", "4a", 0.1801, 0.4154, 0.4295], ["O", "4a", 0.1942, 0.0584, 0.7239], ["O", "4a", 0.2052, 0.401, 0.6212], ["O", "4a", 0.2042, 0.0495, 0.465], ["O", "4a", 0.2585, 0.2329, 0.1048], ["O", "4a", 0.3239, 0.3648, 0.9557], ["O", "4a", 0.3567, 0.2398, 0.769], ["O", "4a", 0.3679, 0.1571, 0.5982], ["O", "4a", 0.4283, 0.484, 0.2902], ["O", "4a", 0.4467, 0.0372, 0.0424], ["O", "4a", 0.4516, 0.4031, 0.1192], ["O", "4a", 0.474, 0.1368, 0.4271], ["O", "4a", 0.4855, 0.0427, 0.745]], "relaxed_in": "r²SCAN", "starting_structure": "a calculated one from the Materials Project"}, "values": {"infrared_active_lines": 135, "strongest_line_cm-1": 969, "its_intensity_km_per_mol": 1750, "total_intensity_km_per_mol": 15518, "highest_polar_longitudinal_frequency_cm-1": 1327, "lines": [{"frequency_cm-1": 43, "symmetry": "A′ (⊥ b)", "relative_intensity": 0, "raman_active": true, "kinetic_energy": "O 45%, Nd 28%, P 17%"}, {"frequency_cm-1": 51, "symmetry": "A″ (∥ b)", "relative_intensity": 0, "raman_active": true, "kinetic_energy": "O 48%, K 31%, P 17%"}, {"frequency_cm-1": 56, "symmetry": "A′ (⊥ b)", "relative_intensity": 0, "raman_active": true, "kinetic_energy": "K 43%, O 39%"}, {"frequency_cm-1": 57, "symmetry": "A″ (∥ b)", "relative_intensity": 0, "raman_active": true, "kinetic_energy": "O 48%, K 29%, P 15%"}, {"frequency_cm-1": 65, "symmetry": "A′ (⊥ b)", "relative_intensity": 0, "raman_active": true, "kinetic_energy": "K 68%, O 20%"}, {"frequency_cm-1": 66, "symmetry": "A″ (∥ b)", "relative_intensity": 2, "raman_active": true, "kinetic_energy": "O 46%, K 39%"}, {"frequency_cm-1": 68, "symmetry": "A″ (∥ b)", "relative_intensity": 0, "raman_active": true, "kinetic_energy": "O 37%, K 37%, Nd 16%"}, {"frequency_cm-1": 75, "symmetry": "A″ (∥ b)", "relative_intensity": 0, "raman_active": true, "kinetic_energy": "K 63%, O 27%"}, {"frequency_cm-1": 78, "symmetry": "A′ (⊥ b)", "relative_intensity": 0, "raman_active": true, "kinetic_energy": "K 56%, O 31%"}, {"frequency_cm-1": 79, "symmetry": "A′ (⊥ b)", "relative_intensity": 1, "raman_active": true, "kinetic_energy": "O 45%, K 32%, P 21%"}, {"frequency_cm-1": 81, "symmetry": "A″ (∥ b)", "relative_intensity": 0, "raman_active": true, "kinetic_energy": "O 49%, K 22%, Nd 16%"}, {"frequency_cm-1": 82, "symmetry": "A′ (⊥ b)", "relative_intensity": 0, "raman_active": true, "kinetic_energy": "K 46%, O 41%"}, {"frequency_cm-1": 87, "symmetry": "A″ (∥ b)", "relative_intensity": 0, "raman_active": true, "kinetic_energy": "K 65%, O 25%"}, {"frequency_cm-1": 89, "symmetry": "A′ (⊥ b)", "relative_intensity": 0, "raman_active": true, "kinetic_energy": "O 56%, K 29%"}, {"frequency_cm-1": 93, "symmetry": "A′ (⊥ b)", "relative_intensity": 4, "raman_active": true, "kinetic_energy": "K 53%, O 40%"}, {"frequency_cm-1": 94, "symmetry": "A′ (⊥ b)", "relative_intensity": 0, "raman_active": true, "kinetic_energy": "O 49%, K 25%, P 18%"}, {"frequency_cm-1": 98, "symmetry": "A″ (∥ b)", "relative_intensity": 2, "raman_active": true, "kinetic_energy": "K 44%, O 38%"}, {"frequency_cm-1": 102, "symmetry": "A″ (∥ b)", "relative_intensity": 0, "raman_active": true, "kinetic_energy": "K 43%, O 34%"}, {"frequency_cm-1": 111, "symmetry": "A″ (∥ b)", "relative_intensity": 0, "raman_active": true, "kinetic_energy": "O 60%, K 20%, P 19%"}, {"frequency_cm-1": 111, "symmetry": "A′ (⊥ b)", "relative_intensity": 0, "raman_active": true, "kinetic_energy": "K 43%, O 41%"}, {"frequency_cm-1": 114, "symmetry": "A″ (∥ b)", "relative_intensity": 0, "raman_active": true, "kinetic_energy": "O 49%, K 30%"}, {"frequency_cm-1": 117, "symmetry": "A″ (∥ b)", "relative_intensity": 0, "raman_active": true, "kinetic_energy": "O 56%, K 21%, P 18%"}, {"frequency_cm-1": 122, "symmetry": "A′ (⊥ b)", "relative_intensity": 0, "raman_active": true, "kinetic_energy": "O 50%, K 19%, Nd 15%"}, {"frequency_cm-1": 125, "symmetry": "A′ (⊥ b)", "relative_intensity": 0, "raman_active": true, "kinetic_energy": "O 60%, P 16%"}, {"frequency_cm-1": 130, "symmetry": "A″ (∥ b)", "relative_intensity": 0, "raman_active": true, "kinetic_energy": "O 65%, P 24%"}, {"frequency_cm-1": 140, "symmetry": "A′ (⊥ b)", "relative_intensity": 0, "raman_active": true, "kinetic_energy": "K 38%, O 38%, Nd 20%"}, {"frequency_cm-1": 141, "symmetry": "A″ (∥ b)", "relative_intensity": 1, "raman_active": true, "kinetic_energy": "O 49%, Nd 32%, P 15%"}, {"frequency_cm-1": 141, "symmetry": "A′ (⊥ b)", "relative_intensity": 0, "raman_active": true, "kinetic_energy": "O 60%, K 19%"}, {"frequency_cm-1": 144, "symmetry": "A″ (∥ b)", "relative_intensity": 4, "raman_active": true, "kinetic_energy": "O 39%, Nd 30%, K 22%"}, {"frequency_cm-1": 150, "symmetry": "A″ (∥ b)", "relative_intensity": 2, "raman_active": true, "kinetic_energy": "O 56%, K 18%"}, {"frequency_cm-1": 152, "symmetry": "A″ (∥ b)", "relative_intensity": 3, "raman_active": true, "kinetic_energy": "O 47%, K 31%"}, {"frequency_cm-1": 153, "symmetry": "A′ (⊥ b)", "relative_intensity": 1, "raman_active": true, "kinetic_energy": "O 48%, Nd 32%"}, {"frequency_cm-1": 157, "symmetry": "A′ (⊥ b)", "relative_intensity": 1, "raman_active": true, "kinetic_energy": "O 64%"}, {"frequency_cm-1": 159, "symmetry": "A″ (∥ b)", "relative_intensity": 0, "raman_active": true, "kinetic_energy": "Nd 47%, O 28%, K 16%"}, {"frequency_cm-1": 162, "symmetry": "A′ (⊥ b)", "relative_intensity": 9, "raman_active": true, "kinetic_energy": "O 47%, Nd 23%, K 16%"}, {"frequency_cm-1": 169, "symmetry": "A″ (∥ b)", "relative_intensity": 0, "raman_active": true, "kinetic_energy": "O 52%, K 25%"}, {"frequency_cm-1": 171, "symmetry": "A′ (⊥ b)", "relative_intensity": 3, "raman_active": true, "kinetic_energy": "O 73%"}, {"frequency_cm-1": 174, "symmetry": "A″ (∥ b)", "relative_intensity": 0, "raman_active": true, "kinetic_energy": "O 72%"}, {"frequency_cm-1": 177, "symmetry": "A′ (⊥ b)", "relative_intensity": 8, "raman_active": true, "kinetic_energy": "O 48%, K 25%"}, {"frequency_cm-1": 189, "symmetry": "A″ (∥ b)", "relative_intensity": 2, "raman_active": true, "kinetic_energy": "O 81%"}, {"frequency_cm-1": 195, "symmetry": "A′ (⊥ b)", "relative_intensity": 5, "raman_active": true, "kinetic_energy": "O 74%"}, {"frequency_cm-1": 198, "symmetry": "A′ (⊥ b)", "relative_intensity": 8, "raman_active": true, "kinetic_energy": "O 70%, Nd 17%"}, {"frequency_cm-1": 200, "symmetry": "A″ (∥ b)", "relative_intensity": 0, "raman_active": true, "kinetic_energy": "O 72%"}, {"frequency_cm-1": 221, "symmetry": "A′ (⊥ b)", "relative_intensity": 0, "raman_active": true, "kinetic_energy": "O 90%"}, {"frequency_cm-1": 224, "symmetry": "A″ (∥ b)", "relative_intensity": 0, "raman_active": true, "kinetic_energy": "O 88%"}, {"frequency_cm-1": 237, "symmetry": "A′ (⊥ b)", "relative_intensity": 0, "raman_active": true, "kinetic_energy": "O 84%, P 15%"}, {"frequency_cm-1": 239, "symmetry": "A″ (∥ b)", "relative_intensity": 0, "raman_active": true, "kinetic_energy": "O 78%, P 18%"}, {"frequency_cm-1": 244, "symmetry": "A′ (⊥ b)", "relative_intensity": 0, "raman_active": true, "kinetic_energy": "O 83%, P 17%"}, {"frequency_cm-1": 246, "symmetry": "A″ (∥ b)", "relative_intensity": 0, "raman_active": true, "kinetic_energy": "O 89%"}, {"frequency_cm-1": 261, "symmetry": "A′ (⊥ b)", "relative_intensity": 0, "raman_active": true, "kinetic_energy": "O 92%"}, {"frequency_cm-1": 269, "symmetry": "A″ (∥ b)", "relative_intensity": 0, "raman_active": true, "kinetic_energy": "O 89%"}, {"frequency_cm-1": 290, "symmetry": "A″ (∥ b)", "relative_intensity": 0, "raman_active": true, "kinetic_energy": "O 92%"}, {"frequency_cm-1": 290, "symmetry": "A′ (⊥ b)", "relative_intensity": 0, "raman_active": true, "kinetic_energy": "O 93%"}, {"frequency_cm-1": 297, "symmetry": "A′ (⊥ b)", "relative_intensity": 0, "raman_active": true, "kinetic_energy": "O 90%"}, {"frequency_cm-1": 302, "symmetry": "A″ (∥ b)", "relative_intensity": 0, "raman_active": true, "kinetic_energy": "O 91%"}, {"frequency_cm-1": 311, "symmetry": "A″ (∥ b)", "relative_intensity": 0, "raman_active": true, "kinetic_energy": "O 85%"}, {"frequency_cm-1": 314, "symmetry": "A′ (⊥ b)", "relative_intensity": 0, "raman_active": true, "kinetic_energy": "O 85%"}, {"frequency_cm-1": 316, "symmetry": "A″ (∥ b)", "relative_intensity": 0, "raman_active": true, "kinetic_energy": "O 89%"}, {"frequency_cm-1": 317, "symmetry": "A′ (⊥ b)", "relative_intensity": 0, "raman_active": true, "kinetic_energy": "O 90%"}, {"frequency_cm-1": 339, "symmetry": "A″ (∥ b)", "relative_intensity": 0, "raman_active": true, "kinetic_energy": "O 88%"}, {"frequency_cm-1": 342, "symmetry": "A′ (⊥ b)", "relative_intensity": 1, "raman_active": true, "kinetic_energy": "O 88%"}, {"frequency_cm-1": 352, "symmetry": "A′ (⊥ b)", "relative_intensity": 0, "raman_active": true, "kinetic_energy": "O 89%"}, {"frequency_cm-1": 359, "symmetry": "A′ (⊥ b)", "relative_intensity": 0, "raman_active": true, "kinetic_energy": "O 83%, P 16%"}, {"frequency_cm-1": 359, "symmetry": "A″ (∥ b)", "relative_intensity": 0, "raman_active": true, "kinetic_energy": "O 87%"}, {"frequency_cm-1": 361, "symmetry": "A″ (∥ b)", "relative_intensity": 0, "raman_active": true, "kinetic_energy": "O 83%, P 15%"}, {"frequency_cm-1": 388, "symmetry": "A″ (∥ b)", "relative_intensity": 0, "raman_active": true, "kinetic_energy": "O 81%, P 18%"}, {"frequency_cm-1": 389, "symmetry": "A′ (⊥ b)", "relative_intensity": 1, "raman_active": true, "kinetic_energy": "O 79%, P 20%"}, {"frequency_cm-1": 393, "symmetry": "A′ (⊥ b)", "relative_intensity": 2, "raman_active": true, "kinetic_energy": "O 87%"}, {"frequency_cm-1": 397, "symmetry": "A″ (∥ b)", "relative_intensity": 1, "raman_active": true, "kinetic_energy": "O 87%"}, {"frequency_cm-1": 424, "symmetry": "A″ (∥ b)", "relative_intensity": 1, "raman_active": true, "kinetic_energy": "O 82%, P 17%"}, {"frequency_cm-1": 425, "symmetry": "A′ (⊥ b)", "relative_intensity": 1, "raman_active": true, "kinetic_energy": "O 83%, P 16%"}, {"frequency_cm-1": 441, "symmetry": "A″ (∥ b)", "relative_intensity": 0, "raman_active": true, "kinetic_energy": "O 87%"}, {"frequency_cm-1": 441, "symmetry": "A′ (⊥ b)", "relative_intensity": 4, "raman_active": true, "kinetic_energy": "O 85%"}, {"frequency_cm-1": 452, "symmetry": "A′ (⊥ b)", "relative_intensity": 6, "raman_active": true, "kinetic_energy": "O 55%, P 45%"}, {"frequency_cm-1": 454, "symmetry": "A″ (∥ b)", "relative_intensity": 26, "raman_active": true, "kinetic_energy": "O 55%, P 45%"}, {"frequency_cm-1": 467, "symmetry": "A″ (∥ b)", "relative_intensity": 0, "raman_active": true, "kinetic_energy": "O 72%, P 28%"}, {"frequency_cm-1": 467, "symmetry": "A′ (⊥ b)", "relative_intensity": 5, "raman_active": true, "kinetic_energy": "O 70%, P 30%"}, {"frequency_cm-1": 470, "symmetry": "A′ (⊥ b)", "relative_intensity": 3, "raman_active": true, "kinetic_energy": "O 81%, P 19%"}, {"frequency_cm-1": 474, "symmetry": "A″ (∥ b)", "relative_intensity": 0, "raman_active": true, "kinetic_energy": "O 81%, P 18%"}, {"frequency_cm-1": 485, "symmetry": "A′ (⊥ b)", "relative_intensity": 21, "raman_active": true, "kinetic_energy": "O 61%, P 38%"}, {"frequency_cm-1": 490, "symmetry": "A″ (∥ b)", "relative_intensity": 3, "raman_active": true, "kinetic_energy": "O 66%, P 34%"}, {"frequency_cm-1": 494, "symmetry": "A′ (⊥ b)", "relative_intensity": 5, "raman_active": true, "kinetic_energy": "O 76%, P 23%"}, {"frequency_cm-1": 496, "symmetry": "A″ (∥ b)", "relative_intensity": 3, "raman_active": true, "kinetic_energy": "O 79%, P 21%"}, {"frequency_cm-1": 510, "symmetry": "A′ (⊥ b)", "relative_intensity": 8, "raman_active": true, "kinetic_energy": "O 72%, P 28%"}, {"frequency_cm-1": 514, "symmetry": "A″ (∥ b)", "relative_intensity": 3, "raman_active": true, "kinetic_energy": "O 69%, P 31%"}, {"frequency_cm-1": 520, "symmetry": "A′ (⊥ b)", "relative_intensity": 32, "raman_active": true, "kinetic_energy": "O 70%, P 29%"}, {"frequency_cm-1": 539, "symmetry": "A″ (∥ b)", "relative_intensity": 0, "raman_active": true, "kinetic_energy": "O 72%, P 27%"}, {"frequency_cm-1": 544, "symmetry": "A′ (⊥ b)", "relative_intensity": 8, "raman_active": true, "kinetic_energy": "O 75%, P 24%"}, {"frequency_cm-1": 553, "symmetry": "A″ (∥ b)", "relative_intensity": 0, "raman_active": true, "kinetic_energy": "O 75%, P 24%"}, {"frequency_cm-1": 560, "symmetry": "A″ (∥ b)", "relative_intensity": 2, "raman_active": true, "kinetic_energy": "O 72%, P 27%"}, {"frequency_cm-1": 561, "symmetry": "A′ (⊥ b)", "relative_intensity": 7, "raman_active": true, "kinetic_energy": "O 73%, P 27%"}, {"frequency_cm-1": 577, "symmetry": "A″ (∥ b)", "relative_intensity": 0, "raman_active": true, "kinetic_energy": "O 74%, P 26%"}, {"frequency_cm-1": 577, "symmetry": "A′ (⊥ b)", "relative_intensity": 1, "raman_active": true, "kinetic_energy": "O 76%, P 23%"}, {"frequency_cm-1": 587, "symmetry": "A″ (∥ b)", "relative_intensity": 0, "raman_active": true, "kinetic_energy": "O 70%, P 30%"}, {"frequency_cm-1": 588, "symmetry": "A′ (⊥ b)", "relative_intensity": 2, "raman_active": true, "kinetic_energy": "O 69%, P 31%"}, {"frequency_cm-1": 678, "symmetry": "A″ (∥ b)", "relative_intensity": 0, "raman_active": true, "kinetic_energy": "O 56%, P 44%"}, {"frequency_cm-1": 679, "symmetry": "A′ (⊥ b)", "relative_intensity": 0, "raman_active": true, "kinetic_energy": "O 55%, P 45%"}, {"frequency_cm-1": 690, "symmetry": "A″ (∥ b)", "relative_intensity": 5, "raman_active": true, "kinetic_energy": "P 53%, O 47%"}, {"frequency_cm-1": 691, "symmetry": "A′ (⊥ b)", "relative_intensity": 2, "raman_active": true, "kinetic_energy": "P 53%, O 47%"}, {"frequency_cm-1": 726, "symmetry": "A′ (⊥ b)", "relative_intensity": 0, "raman_active": true, "kinetic_energy": "O 59%, P 41%"}, {"frequency_cm-1": 728, "symmetry": "A″ (∥ b)", "relative_intensity": 14, "raman_active": true, "kinetic_energy": "O 58%, P 42%"}, {"frequency_cm-1": 768, "symmetry": "A′ (⊥ b)", "relative_intensity": 1, "raman_active": true, "kinetic_energy": "P 66%, O 34%", "motion": "stretches P–O"}, {"frequency_cm-1": 769, "symmetry": "A″ (∥ b)", "relative_intensity": 0, "raman_active": true, "kinetic_energy": "P 66%, O 34%", "motion": "stretches P–O"}, {"frequency_cm-1": 795, "symmetry": "A″ (∥ b)", "relative_intensity": 3, "raman_active": true, "kinetic_energy": "P 62%, O 38%", "motion": "stretches P–O"}, {"frequency_cm-1": 796, "symmetry": "A′ (⊥ b)", "relative_intensity": 2, "raman_active": true, "kinetic_energy": "P 63%, O 37%", "motion": "stretches P–O"}, {"frequency_cm-1": 893, "symmetry": "A″ (∥ b)", "relative_intensity": 18, "raman_active": true, "kinetic_energy": "O 85%, P 15%", "motion": "stretches P–O"}, {"frequency_cm-1": 894, "symmetry": "A′ (⊥ b)", "relative_intensity": 43, "raman_active": true, "kinetic_energy": "O 85%, P 15%", "motion": "stretches P–O"}, {"frequency_cm-1": 969, "symmetry": "A′ (⊥ b)", "relative_intensity": 100, "raman_active": true, "kinetic_energy": "O 80%, P 20%", "motion": "stretches P–O"}, {"frequency_cm-1": 987, "symmetry": "A′ (⊥ b)", "relative_intensity": 34, "raman_active": true, "kinetic_energy": "O 82%, P 18%", "motion": "stretches P–O"}, {"frequency_cm-1": 988, "symmetry": "A″ (∥ b)", "relative_intensity": 36, "raman_active": true, "kinetic_energy": "O 82%, P 18%", "motion": "stretches P–O"}, {"frequency_cm-1": 1008, "symmetry": "A″ (∥ b)", "relative_intensity": 7, "raman_active": true, "kinetic_energy": "O 79%, P 21%", "motion": "stretches P–O"}, {"frequency_cm-1": 1037, "symmetry": "A′ (⊥ b)", "relative_intensity": 5, "raman_active": true, "kinetic_energy": "O 83%, P 17%", "motion": "stretches P–O"}, {"frequency_cm-1": 1038, "symmetry": "A″ (∥ b)", "relative_intensity": 12, "raman_active": true, "kinetic_energy": "O 83%, P 17%", "motion": "stretches P–O"}, {"frequency_cm-1": 1081, "symmetry": "A′ (⊥ b)", "relative_intensity": 24, "raman_active": true, "kinetic_energy": "O 82%, P 18%", "motion": "stretches P–O"}, {"frequency_cm-1": 1083, "symmetry": "A″ (∥ b)", "relative_intensity": 0, "raman_active": true, "kinetic_energy": "O 84%, P 16%", "motion": "stretches P–O"}, {"frequency_cm-1": 1087, "symmetry": "A″ (∥ b)", "relative_intensity": 2, "raman_active": true, "kinetic_energy": "O 91%", "motion": "stretches P–O"}, {"frequency_cm-1": 1087, "symmetry": "A′ (⊥ b)", "relative_intensity": 3, "raman_active": true, "kinetic_energy": "O 86%", "motion": "stretches P–O"}, {"frequency_cm-1": 1094, "symmetry": "A′ (⊥ b)", "relative_intensity": 51, "raman_active": true, "kinetic_energy": "O 78%, P 22%", "motion": "stretches P–O"}, {"frequency_cm-1": 1100, "symmetry": "A″ (∥ b)", "relative_intensity": 2, "raman_active": true, "kinetic_energy": "O 72%, P 28%", "motion": "stretches P–O"}, {"frequency_cm-1": 1125, "symmetry": "A′ (⊥ b)", "relative_intensity": 26, "raman_active": true, "kinetic_energy": "O 75%, P 25%", "motion": "stretches P–O"}, {"frequency_cm-1": 1142, "symmetry": "A′ (⊥ b)", "relative_intensity": 17, "raman_active": true, "kinetic_energy": "O 76%, P 24%", "motion": "stretches P–O"}, {"frequency_cm-1": 1143, "symmetry": "A″ (∥ b)", "relative_intensity": 0, "raman_active": true, "kinetic_energy": "O 72%, P 28%", "motion": "stretches P–O"}, {"frequency_cm-1": 1146, "symmetry": "A″ (∥ b)", "relative_intensity": 0, "raman_active": true, "kinetic_energy": "O 75%, P 25%", "motion": "stretches P–O"}, {"frequency_cm-1": 1174, "symmetry": "A″ (∥ b)", "relative_intensity": 4, "raman_active": true, "kinetic_energy": "O 70%, P 30%", "motion": "stretches P–O"}, {"frequency_cm-1": 1180, "symmetry": "A′ (⊥ b)", "relative_intensity": 3, "raman_active": true, "kinetic_energy": "O 71%, P 29%", "motion": "stretches P–O"}, {"frequency_cm-1": 1223, "symmetry": "A′ (⊥ b)", "relative_intensity": 47, "raman_active": true, "kinetic_energy": "O 54%, P 46%", "motion": "stretches P–O"}, {"frequency_cm-1": 1238, "symmetry": "A′ (⊥ b)", "relative_intensity": 18, "raman_active": true, "kinetic_energy": "O 55%, P 45%", "motion": "stretches P–O"}, {"frequency_cm-1": 1240, "symmetry": "A″ (∥ b)", "relative_intensity": 20, "raman_active": true, "kinetic_energy": "O 55%, P 45%", "motion": "stretches P–O"}, {"frequency_cm-1": 1241, "symmetry": "A″ (∥ b)", "relative_intensity": 2, "raman_active": true, "kinetic_energy": "O 55%, P 45%", "motion": "stretches P–O"}, {"frequency_cm-1": 1247, "symmetry": "A′ (⊥ b)", "relative_intensity": 4, "raman_active": true, "kinetic_energy": "O 54%, P 46%", "motion": "stretches P–O"}, {"frequency_cm-1": 1251, "symmetry": "A″ (∥ b)", "relative_intensity": 79, "raman_active": true, "kinetic_energy": "O 54%, P 46%", "motion": "stretches P–O"}, {"frequency_cm-1": 1282, "symmetry": "A″ (∥ b)", "relative_intensity": 4, "raman_active": true, "kinetic_energy": "O 56%, P 44%", "motion": "stretches P–O"}, {"frequency_cm-1": 1283, "symmetry": "A′ (⊥ b)", "relative_intensity": 37, "raman_active": true, "kinetic_energy": "O 56%, P 44%", "motion": "stretches P–O"}, {"frequency_cm-1": 1292, "symmetry": "A′ (⊥ b)", "relative_intensity": 34, "raman_active": true, "kinetic_energy": "O 56%, P 44%", "motion": "stretches P–O"}, {"frequency_cm-1": 1318, "symmetry": "A″ (∥ b)", "relative_intensity": 4, "raman_active": true, "kinetic_energy": "O 56%, P 44%", "motion": "stretches P–O"}]}, "ground_state": {"method": "r²SCAN", "program": "our DFT code", "energy_above_hull_meV_per_atom": 5, "magnetic_order_without_4f_moments": "none"}, "notes_on_the_results": {"notes": ["The Born charges, as means over directions and each element's atoms, are 1.23 for K, 4.26 for Nd, 3.50 for P and −1.62 for O. A line's dipole needn't follow from the mean Born charges, since their principal values run from −3.32 to −0.82 for O."]}, "run_times": {"this_property": ["Our DFT code, r²SCAN DFPT Γ-point phonons, permittivity and Born charges with their ground state (46 atoms, 18 k-points): 8.4 min on one H100 GPU."]}}